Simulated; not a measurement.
{"formula": "AgGaSe2", "space_group": "I-42d", "property": "the gap in a hybrid that is tuned to an exact condition in this crystal", "method": {"name": "an optimally tuned hybrid, starting from the crystal as relaxed in r²SCAN", "program": "Our DFT code; Quantum ESPRESSO 7.5 and the patched development version 8.0dev_s227 for the tuning; Wannier90 4.0.3", "run_in": "an optimally tuned hybrid with spin–orbit coupling", "in_general": "It is a PBE-based variant of Wing et al.'s hybrid (arXiv:2012.03278). Exact exchange has a share 1/ε∞ at long range. At short range it is tuned until removing an electron from a valence Wannier function costs its level's depth. Elements beyond Ni bring spin–orbit coupling. On 16 simple solids' measured cells, ours missed measured gaps by 0.13 eV on average, 0.4 at worst, allowing for omitted zero-point motion. Quantum ESPRESSO gives the energies, Wannier90 the function, pydefect the images' term and our DFT code the bands. Our own scripts find the share and the function's level and spread, and take spin–orbit coupling and off-mesh edges from a simpler hybrid.", "caveats": ["With r²SCAN's permittivity in place of a hybrid's, this version's gaps lay 0.1 eV under the published method's on average in 16 solids, and 0.3 eV under at most."]}, "notes": ["The crystal as relaxed in r²SCAN was calculated, with no atom moved, in a hybrid based on PBE whose share of exact exchange changes smoothly with the distance between electrons, from one value to another, and is half-way at 1.3 Å. That distance, set by a range parameter of 0.2 per bohr, is held fixed. Quantum ESPRESSO and Wannier90 tuned the share, and our DFT code gave the bands."], "values": {"band_gap_by_the_optimally_tuned_hybrid_in_eV": 1.67, "excess_of_the_least_direct_gap_over_the_band_gap_by_the_optimally_tuned_hybrid_in_eV": 0, "tuned_share_of_exact_exchange_at_short_range_in_%": 30.8, "spread_of_the_Wannier_function_that_it's_tuned_on_in_Å²": 2.42}, "structure": {"cell": {"a": 6.016, "c": 10.995}, "sites": [["Ag", "4a", 0, 0, 0], ["Ga", "4b", 0, 0, 0.5], ["Se", "8d", 0.2823, 0.25, 0.125]], "relaxed_in": "r²SCAN", "starting_structure": "a measured one from the Crystallography Open Database"}, "notes_on_the_results": {"notes": ["At long range the share is 12.9%, the inverse of the electronic permittivity, which by perturbation theory in r²SCAN is 7.77, the mean of the principal values 7.69, 7.81 and 7.81.", "The share at short range was tuned on a Wannier function of the topmost isolated valence bands (10 per formula unit). Of the functions nearest to Se, which make up 78% of the levels near the valence top, it had the highest mean level in a first trial. Its centre is at Se, and its spread is 2.42 Å².", "In exact theory, taking an electron out of the highest filled level costs just that level's depth. A solid's bands are too spread out to show whether a hybrid obeys this, so it is asked of the function. In a cell of 40 atoms, with 0.27 eV added for the hole's periodic images, taking the electron out cost 0.11 eV more than the depth at a share of 25%, and 0.01 eV more than the depth at a share of 30%. A straight line through those gives the tuned share, 30.8%. An error of a tenth in the images' term would move that by 1.5 points.", "Band gap in the tuned hybrid, with spin–orbit coupling: 1.67 eV, direct, at Γ. Without the coupling the band gap is 1.74 eV."]}, "run_times": {"this_calculation": ["Our DFT code, r²SCAN DFPT permittivity and Born charges with their ground state (8 atoms, 5×5×5 k-mesh, 10×10×10 k-mesh for the field's response in a reduced basis): 9.0 min on 16 vCPUs (Intel Xeon).", "pydefect, image-charge correction: 1 s on 4 vCPUs (AMD EPYC).", "Our DFT code, PBE-based global hybrid single point (8 atoms, 75 k-points): 29 s on 16 vCPUs (AMD EPYC).", "Our DFT code, PBE-based global hybrid single point with band energies (8 atoms, 75 k-points, bands at 3 k-points): 52 s on 16 vCPUs (AMD EPYC).", "Our DFT code, range-separated hybrid single point (8 atoms, 75 k-points): 29 s on 16 vCPUs (AMD EPYC).", "Our DFT code, r²SCAN+SOC single point with band energies (8 atoms, 75 k-points, with a search for the band edges over many further k-points): 2.3 min on 16 vCPUs (Intel Xeon).", "Our DFT code, PBE-based global hybrid+SOC single point with band energies (8 atoms, 75 k-points, bands at 1 k-point): 3.2 min on 32 vCPUs (AMD EPYC)."]}}